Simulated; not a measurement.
{"formula": "W2O2Te3Se4Cl8", "space_group": "Cc", "property": "relaxed structure and formation energy", "method": {"name": "r²SCAN+U+rVV10 (U = 3 eV on W)", "program": "dft", "known_error": "On oxides and halides with a U in our tests, it missed measured formation enthalpies by 0.03 eV per atom and volumes by 2% on average. Its competing phases and elements may have used any of our builds. Put on one zero, their energies agreed within 0.13 meV per atom in nine of ten, but about one magnetic run in fifty ended in another state."}, "notes": ["The values with spin–orbit coupling rest on a further run, with no atom moved and the spins started along c. All the others leave it out.", "The hull is built from a list of measured and predicted phases of these elements, in the same method. Most of those were relaxed by a learned potential and then loosely by DFT, which in a few left the potential's cell as it was.", "The energies of the metals with a U, and of O₂, F₂ and Cl₂, each have a shift that is fitted to measured formation enthalpies.", "A label such as W1 counts that element's sites, in the structure's order.", "Our list of phases has no other structure of this formula, so none was compared.", "The formation energy isn't corrected for spin–orbit coupling.", "The magnetic orders were compared without spin–orbit coupling, which is strong on W, and can change which is lowest.", "r²SCAN+U+rVV10 can choose the wrong magnetic order, or give one to a crystal that really has none.", "A U can give moments to a compound with one d electron that really has none, as it does the metal SrVO₃, and VO₂, whose ions really pair."], "caution": "Some of these results are doubtful; see the notes after them.", "structure": {"cell": {"a": 12.016, "b": 10.734, "c": 15.437, "beta": 100.83}, "sites": [["W", "4a", 0, 0.0139, 0], ["W", "4a", 0.01, 0.0161, 0.7512], ["O", "4a", 0.0048, 0.0017, 0.1136], ["O", "4a", 0.0062, 0.026, 0.8638], ["Te", "4a", 0.0067, 0.4106, 0.86], ["Te", "4a", 0.061, 0.3582, 0.1643], ["Te", "4a", 0.4472, 0.1402, 0.0549], ["Se", "4a", 0.1411, 0.4582, 0.5839], ["Se", "4a", 0.1447, 0.4343, 0.3232], ["Se", "4a", 0.3647, 0.0609, 0.8964], ["Se", "4a", 0.3678, 0.0416, 0.6369], ["Cl", "4a", 0.1114, 0.1682, 0.4913], ["Cl", "4a", 0.1249, 0.1912, 0.7408], ["Cl", "4a", 0.1632, 0.1475, 0.0171], ["Cl", "4a", 0.173, 0.1084, 0.2623], ["Cl", "4a", 0.3369, 0.3921, 0.9554], ["Cl", "4a", 0.348, 0.3547, 0.2006], ["Cl", "4a", 0.3844, 0.3075, 0.4746], ["Cl", "4a", 0.397, 0.3318, 0.7272]], "relaxed_in": "r²SCAN+U+rVV10 (U = 3 eV on W)", "before_relaxation": {"source": "a measured one from the Crystallography Open Database", "space_group": "Cc", "cell": {"a": 11.987, "b": 10.72, "c": 15.639, "beta": 100.8}, "sites": [["W", "4a", 0, 0.0149, 0], ["W", "4a", 0.0083, 0.0178, 0.751], ["O", "4a", 0.0013, 0.0028, 0.1103], ["O", "4a", 0.0067, 0.0289, 0.8599], ["Te", "4a", 0.0064, 0.4138, 0.8573], ["Te", "4a", 0.0655, 0.3615, 0.1624], ["Te", "4a", 0.4424, 0.1374, 0.051], ["Se", "4a", 0.1412, 0.4544, 0.5811], ["Se", "4a", 0.1448, 0.4342, 0.32], ["Se", "4a", 0.3646, 0.0614, 0.8941], ["Se", "4a", 0.3671, 0.0444, 0.6341], ["Cl", "4a", 0.1123, 0.163, 0.4877], ["Cl", "4a", 0.1214, 0.1905, 0.7368], ["Cl", "4a", 0.1631, 0.148, 0.0128], ["Cl", "4a", 0.1719, 0.1054, 0.2592], ["Cl", "4a", 0.3387, 0.3936, 0.9532], ["Cl", "4a", 0.3491, 0.3541, 0.1991], ["Cl", "4a", 0.3859, 0.3077, 0.4726], ["Cl", "4a", 0.3961, 0.3362, 0.7247]]}}, "values": {"formation_energy_eV_per_atom": -0.838, "energy_above_hull_meV_per_atom": 0, "band_gap_eV": 1.04, "gap_is_direct": true, "least_direct_gap_eV": 1.04, "density_g_per_cm3": 4.69, "volume_Å3_per_atom": 25.73, "magnetic_order": "ferromagnetic", "kind_of_order_is_decided_in_this_method": false, "net_moment_μB_per_formula_unit": 2.0, "band_gap_with_spin_orbit_eV": 0.93, "dimensions_of_bonding": 1, "is_polar": true, "nearest_neighbours_Å": {"W–O": 1.75, "W–Cl": 2.35, "Te–Se": 2.49}, "neighbours": {"W1 and W2": "2 O (1 at 1.75 and 1 at 2.12 Å) (176° apart) and 4 Cl at 2.35 to 2.40 Å [WO₂Cl₄ octahedron, uneven bonds, angles 82 to 98°]", "O1 and O2": "2 W (1 at 1.75 and 1 at 2.12 Å) (173 to 179° apart)", "Te1": "2 Se at 2.49 Å (98° apart)", "Te2 and Te3": "3 Se at 2.52 to 2.61 Å [TeSe₃ trigonal pyramid]", "Se1, Se2, Se3 and Se4": "2 Te at 2.49 to 2.61 Å (89 to 106° apart)", "Cl1, Cl2, Cl3, Cl4, Cl5, Cl6, Cl7 and Cl8": "1 W at 2.35 to 2.40 Å"}, "shortest_distances_of_other_pairs_Å": {"W–W": 3.87}, "lowest_mixture_of_other_formulas": [{"formula": "WOCl3", "space_group": "P4_2/mnm", "share_of_atoms": 0.526, "formation_energy_eV_per_atom": -1.344, "structure_is_from": "the Materials Project"}, {"formula": "TeSe7Cl2", "space_group": "Pnma", "share_of_atoms": 0.191, "formation_energy_eV_per_atom": -0.186, "structure_is_by_analogy": true}, {"formula": "Te3Cl2", "space_group": "P2_1/c", "share_of_atoms": 0.168, "formation_energy_eV_per_atom": -0.377, "structure_is_from": "the Materials Project"}, {"formula": "TeSe2", "space_group": "C2", "share_of_atoms": 0.115, "formation_energy_eV_per_atom": -0.014, "structure_is_from": "the Materials Project"}], "energy_above_that_mixture_meV_per_atom": -30}, "measured": ["Measured at an unlisted temperature: a = 11.987 Å, b = 10.720 Å, c = 15.639 Å and β = 100.80° (Phosphorus, Sulfur, Silicon and Related Elements 124, 125, 1997; COD 1534940). The relaxed volume is 0.9% smaller. In the measured cell, the relaxed fractional coordinates put every atom within 0.07 Å of its measured place.", "Measured: volume 25.97 Å³/atom (diffraction)."], "notes_on_the_results": {"notes": ["DFT reaches this structure both by itself and after a learned potential has taken the relaxation's first steps. No distortion of lower symmetry was looked for, except any that an order of spins or orbitals brings, so the crystal may be unstable against one.", "Another state ties with parallel spins, which are shown by convention.", "Through its 2 O and 4 Cl, each W shares corners with 2 W (W–O–W 173 to 179°). Through its 2 Se, Te1 shares corners with 2 Te (Te–Se–Te 106°). Through their 3 Se, Te2 and Te3 each share an edge with 1 Te, and a corner with 1 Te (Te–Se–Te 106°).", "The strongest bonds, judged by their lengths, form chains, and the shortest contact between those is Te–Cl at 3.12 Å.", "The formation energy is relative to W's fitted energy, O₂'s fitted energy, trigonal Te, trigonal Se and Cl₂'s fitted energy.", "The relaxed crystal is itself among the listed phases, one from the Materials Project, and the Materials Project or the COD lists a sample in its space group.", "The magnetic order is undecided, since the lowest states are too close to rank with confidence.", "The gap depends on the order: in r²SCAN+U+rVV10 and on the same k-points, another state, with opposed spins and no net moment, has a gap that is 0.07 eV wider.", "Occupations of the d shells' natural orbitals, out of 1 for each spin, with U = 3 eV on W: W1, majority 0.98, 0.41, 0.39, 0.33 × 2 and minority 0.40, 0.37, 0.29, 0.28, 0.19; W2, majority 0.97, 0.41, 0.39, 0.34, 0.33 and minority 0.40, 0.37, 0.29, 0.28, 0.19.", "The electrons with a U may settle in several states, and this is the lowest that a search found in this cell.", "The band gap is direct, at the zone-boundary point k = (1, 0, 0). Both edges of the gap belong to the majority spin. The conduction bands are as low at a point near k = (0, 0.8, 0), to within 0.01 eV. Here k is in the reciprocal axes of the conventional cell.", "Its band edges weren't searched for again with spin–orbit coupling, so its gap with that may be too wide.", "The gap in r²SCAN+U+rVV10 may be too narrow, but a U on Mo or W can also open a gap in a crystal that is really a metal."]}, "run_times": {"relaxation_and_ground_state": ["The learned potential PET-MAD, first guess at the structure, which DFT may not use (38 atoms): 20 s on 4 vCPUs (AMD EPYC).", "r²SCAN+U+rVV10 single point, 19 runs: from 12 s (38 atoms, 9 k-points, light settings) to 36 s (76 atoms, 4 k-points, spin-polarised, light settings) on 16 vCPUs (AMD EPYC), summing to 7.8 min.", "r²SCAN+U+rVV10 search for the lowest filling of the orbitals, 3 runs (38 atoms, 4 k-points, spin-polarised, light settings): 28 s to 1.9 min each on 16 vCPUs (AMD EPYC), summing to 4.0 min.", "r²SCAN+U+rVV10 relaxation, 9 runs (spin-polarised): from 52 s (38 atoms, 9 k-points, 7 steps) to 3.4 min (76 atoms, 24 k-points, 2 steps) on 16 vCPUs (AMD EPYC), summing to 19 min.", "r²SCAN+U+rVV10 single point with band energies, 4 runs (38 atoms, spin-polarised): from 45 s (9 k-points, bands at 14 k-points) to 2.7 min (48 k-points, bands at 33 k-points) on 16 vCPUs (AMD EPYC), summing to 7.4 min.", "r²SCAN+U+rVV10+SOC single point with band energies (38 atoms, 9 k-points, bands at 14 k-points): 2.4 min on 16 vCPUs (AMD EPYC).", "Together these used 11 vCPU-hours."]}}